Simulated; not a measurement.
{"formula": "GaP", "space_group": "F-43m", "property": "a first look at the phonon spectrum and its stability", "method": {"name": "harmonic phonons in a learned potential, starting from the crystal as relaxed in r²SCAN", "program": "the learned potential PET-OMAD", "settings": {"potential": "PET-OMAD"}, "run_in": "PET-OMAD", "by_quantity": ["standard entropy: PET-OMAD, harmonic, on a structure that the potential relaxed and DFT didn't, at 298 K", "heat capacity: PET-OMAD, harmonic, at constant volume, on a structure that the potential relaxed and DFT didn't, at 298 K", "highest phonon at Γ without LO–TO splitting: PET-OMAD, harmonic, on a structure that the potential relaxed and DFT didn't"], "in_general": "The potential, and not DFT, relaxes the crystal. Force constants come from moving each atom in a supercell. A potential has no electric fields or spins, so the LO–TO splitting is missing. In PET-MAD, 14 of 217 non-magnetic crystals known at room temperature have imaginary modes, and nine in ten of the stable ones' entropies lie within 8% of measured ones (CRC Handbook; Robie and Hemingway, 1995). The potential gives the forces, and no DFT is run. Our own scripts relax the crystal, and find the force constants and frequencies at the calculated wavevectors. phonopy interpolates, and the scripts sum over its modes."}, "notes": ["Dispersion: every mode's frequency in cm⁻¹ along three lines from Γ, in the reciprocal axes of the conventional cell, up to the wave that doubles the primitive cell. A point with * is interpolated."], "structure": {"cell": {"a": 5.451}, "sites": [["Ga", "4a", 0, 0, 0], ["P", "4c", 0.25, 0.25, 0.25]], "relaxed_in": "r²SCAN", "starting_structure": "a measured one from the Crystallography Open Database"}, "values": {"has_no_imaginary_phonon_by_a_learned_potential": true, "lowest_optical_phonon_at_Γ_(negative_if_imaginary)_by_a_learned_potential_in_cm⁻¹": 347, "highest_phonon_at_Γ_without_the_LO_shift_by_a_learned_potential_in_cm⁻¹": 347, "lowest_phonon_among_the_waves_that_double_the_cell_(negative_if_imaginary)_by_a_learned_potential_in_cm⁻¹": 73, "most_imaginary_phonon_(negative_or_0_if_there_is_none)_by_a_learned_potential_in_cm⁻¹": 0, "top_of_the_phonon_spectrum_by_a_learned_potential_in_cm⁻¹": 377, "mean_phonon_frequency_by_a_learned_potential_in_cm⁻¹": 237, "ratio_of_the_lowest_phonon_gap's_upper_edge_to_its_lower_(1_if_there_is_no_gap)_by_a_learned_potential": 1.35, "zero-point_energy_by_a_learned_potential_in_meV_per_atom": 44.2, "vibrational_entropy_at_298_K_by_a_learned_potential_in_J/(K·mol_of_atoms)": 27.2, "harmonic_heat_capacity_at_298_K_by_a_learned_potential_in_J/(K·mol_of_atoms)": 21.9}, "notes_on_the_results": {"notes": ["Harmonic phonons in the learned potential PET-OMAD, which learned PBEsol, from moving each atom in a supercell at least 18 Å across. The potential itself relaxed the crystal, to 20.12 Å³ per atom, and every value here is for that structure, which DFT didn't relax. The potential has no electric fields, so a polar insulator's LO–TO splitting is missing, and the top of its spectrum may be too low.", "Stability: no mode is imaginary at the wavevectors that were calculated, and the interpolation finds none between them, though it can miss a weak instability to a uniform strain.", "At Γ the optical modes are at 347 (×3) cm⁻¹. The whole spectrum's top is 377 cm⁻¹.", "On the zone's boundary, where a wave doubles the cell, the lowest mode at each point is 73 cm⁻¹ at L and 94 cm⁻¹ at X. The softest has 74% of its kinetic energy on Ga and 26% on P, and moves the atoms mostly across the wavevector. Ga moves furthest.", "Branches, with each element's share of their kinetic energy: 3 from 0 to 236 cm⁻¹ (83% Ga, 17% P); 3 from 318 to 377 cm⁻¹ (83% P, 17% Ga). The gap between them is 82 cm⁻¹ wide, and the frequency of its upper edge is 1.35 times that of its lower edge.", "The mean frequency is 237 cm⁻¹. By element it is 169 for Ga and 306 for P. At 298 K the root-mean-square displacement along one axis is 0.091 Å for Ga and 0.085 Å for P.", "The zero-point energy is 44.2 meV per atom, and the vibrational free energy, with it, is 3 meV per atom at 298 K, −110 at 600 K and −318 at 1000 K. At 298 K the entropy is 27.2 and the heat capacity at constant volume 21.9 J/(K·mol of atoms), which is 88% of 3R. These leave out anharmonicity, thermal expansion and any part of the electrons or spins.", "Along (ζ, 0, 0), ζ = 0: 0 (×3), 347 (×3); ζ = 1/4*: 56 (×2), 79, 347 (×2), 363; ζ = 1/2: 82 (×2), 156, 342 (×2), 369; ζ = 3/4*: 91 (×2), 212, 344 (×2), 359; ζ = 1: 94 (×2), 236, 345 (×2), 355.", "Along (ζ, ζ, 0), ζ = 0: as above; ζ = 1/4: 54, 74, 116, 343, 343, 375; ζ = 1/2: 86, 119, 182, 331, 340, 373; ζ = 3/4: 94, 125, 214, 326, 343, 373; ζ = 1: 94 (×2), 236, 345 (×2), 355.", "Along (ζ, ζ, ζ), ζ = 0: as above; ζ = 1/8*: 40 (×2), 78, 346 (×2), 362; ζ = 1/4*: 62 (×2), 147, 345 (×2), 370; ζ = 3/8*: 70 (×2), 201, 345 (×2), 358; ζ = 1/2: 73 (×2), 221, 344 (×2), 357."]}, "run_times": {"this_calculation": ["The learned potential PET-OMAD, relaxation, and finite-displacement phonons in a supercell (256 atoms, 12 displacements): 15 s on 4 vCPUs (AMD EPYC).", "phonopy, phonon spectrum and thermal properties from given force constants (2 atoms): 2 s on 4 vCPUs (AMD EPYC).", "phonopy, phonon dispersion from given force constants (2 atoms): 2 s on 4 vCPUs (AMD EPYC).", "Together these used 76 vCPU-seconds."]}}